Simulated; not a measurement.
{"formula": "CdIn2SiAs4", "space_group": "I-42m", "property": "surface energy and band edges", "of": {"face": "(1 1 0)", "terminations": ["CdSiAs2, with As at 1.94 Å beneath it as cut", "As, with 2 In at 0.18 Å beneath it as cut"]}, "method": {"name": "r²SCAN+rVV10 on a slab, with HSE06 for the band edges that are marked so", "program": "dft", "known_error": "In our tests on ten faces, ionisation energies were on average 0.4 eV off in HSE06 and 0.8 in r²SCAN, and up to 1.1 and 1.7 too low (MgO), and seven faces' affinities 0.3 and 0.4 eV off on average, and up to 0.9 and 1.2; the surface energy is untested."}, "notes": ["The cut breaks 4.1 In–As (2.63 Å), 2.0 Cd–As (2.66 Å) and 2.0 Si–As (2.36 Å) bonds per nm², for the two new faces together.", "The slab's two sides differ, so its energy and stress are their means, and any pair of numbers is in the order of the terminations.", "The slab is bare and stoichiometric. A learned potential (PET-OMat) chose its cut and starting positions, from which r²SCAN+rVV10 relaxed it, with its middle held. A reconstruction may have been missed."], "caution": "The crystal's structure or ground state is in some doubt; see the notes after the results.", "structure": {"cell": {"a": 5.989, "c": 11.529}, "sites": [["Cd", "2a", 0, 0, 0], ["In", "4d", 0, 0.5, 0.25], ["Si", "2b", 0, 0, 0.5], ["As", "8i", 0.2292, 0.2292, 0.3838]], "relaxed_in": "r²SCAN+rVV10", "starting_structure": "a calculated one from the Alexandria database", "slab": {"atoms": 40, "thickness_A": 21.2, "surface_cell": {"a": 7.15, "b": 7.15, "gamma": 107.4}}}, "values": {"mean_surface_energy_J_per_m2": 0.74, "ionisation_energy_eV": [5.33, 5.15], "electron_affinity_eV": [4.67, 4.49], "ionisation_energy_hse06_eV": [5.46, 5.28], "electron_affinity_hse06_eV": [4.47, 4.29], "mean_tensile_surface_stress_averaged_over_directions_N_per_m": 0.7, "outer_atoms_move_out_from_slab_middle_A": [{"As": 0.27, "Cd": -0.41, "Si": -0.5}, {"As": 0.35}]}, "ground_state": {"method": "r²SCAN+rVV10", "program": "dft", "energy_above_hull_meV_per_atom": 4, "magnetic_order": "none"}, "notes_on_the_results": {"notes": ["The remaining notes are on the crystal's structure and ground state.", "At its size, the gap in r²SCAN+rVV10 is typically 20 to 40% too narrow, by our tests, and can be under half the real one."]}, "run_times": {"this_property": ["The learned potential PET-OMat, first guess at the structure, which DFT may not use (8 atoms): 7 s on 4 vCPUs (Intel Xeon).", "The learned potential PET-OMat, screening and relaxations of candidate slabs, 3 runs (at most 128 atoms): from 53 s (1 face) to 4.4 min (13 faces) on 16 vCPUs, summing to 6.7 min.", "r²SCAN+rVV10 relaxation in a fixed cell (40 atoms, 8 k-points, cell with vacuum, 4 steps): 5 s on one H100 GPU.", "r²SCAN+rVV10 relaxation in a fixed cell, 5 runs (cell with vacuum): from 28 s (32 atoms, 16 k-points, 2 steps) to 2.4 min (64 atoms, 8 k-points, 6 steps) on 16 vCPUs (AMD EPYC), summing to 5.2 min.", "r²SCAN+rVV10 single point, 6 runs: from 28 s (8 atoms, 128 k-points) to 2.3 min (40 atoms, 10 k-points, cell with vacuum) on 4 vCPUs, summing to 5.3 min.", "r²SCAN+rVV10 single point, 9 runs: from 18 s (40 atoms, 3 k-points, cell with vacuum) to 1.8 min (40 atoms, 64 k-points, cell with vacuum) on 16 vCPUs (AMD EPYC), summing to 6.3 min.", "r²SCAN+rVV10 single point with band energies, 3 runs (cell with vacuum): from 48 s (32 atoms, 25 k-points, bands at 28 k-points) to 2.9 min (64 atoms, 10 k-points, bands at 18 k-points) on 16 vCPUs (AMD EPYC), summing to 4.7 min.", "r²SCAN+rVV10 single point with band energies, 2 runs (8 atoms, bands at 1 k-point): 10 s (75 k-points) and 12 s (5×5×5 k-mesh) on 4 vCPUs (AMD EPYC).", "HSE06 single point with band energies (8 atoms, 75 k-points, bands at 1 k-point): 34 s on 16 vCPUs (AMD EPYC).", "HSE06 single point, 3 runs (cell with vacuum): from 5.2 min (24 atoms, 9 k-points) to 39 min (40 atoms, 3 k-points) on 16 vCPUs (AMD EPYC), summing to 57 min.", "Together these used 22 vCPU-hours and 5 s of an H100.", "These runs were for 3 cuts of its faces together."]}}